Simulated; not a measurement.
{"formula": "Na2CoCuH6", "space_group": "P-3m1", "property": "band gap", "method": {"name": "HSE06, without phonons or spin–orbit coupling, but for the values that name the coupling", "program": "dft", "known_error": "In our tests on eight compounds of Cr, Fe, Co or Ni without moments, HSE06's gap was always wider than the measured one, by 0.5 to 2.3 eV, about as much as it lay above plain r²SCAN's."}, "notes": ["If this gap lies between the filled and the empty d levels of Co, HSE06 may overstate it, since in pyrite it sets such levels over 1 eV farther apart than GW does (Zhang and Jiang, 2021, Front. Chem. 9, 747972)."], "structure": {"cell": {"a": 4.999, "c": 4.649}, "sites": [["Na", "2d", "1/3", "2/3", 0.1898], ["Co", "1a", 0, 0, 0], ["Cu", "1b", 0, 0, 0.5], ["H", "6i", 0.1431, 0.8569, 0.7972]], "relaxed_in": "r²SCAN", "starting_structure": "a calculated one from the Alexandria database"}, "values": {"band_gap_eV": 1.95, "gap_type": "indirect", "valence_top_at": "A", "conduction_bottom_at": "L", "least_direct_gap_eV": 2.18, "least_direct_gap_at": "L", "band_gap_with_spin_orbit_eV": 1.91}, "ground_state": {"method": "r²SCAN", "program": "dft", "energy_above_hull_meV_per_atom": 0, "band_gap_eV": 0.93, "magnetic_order": "none"}, "notes_on_the_results": {"notes": ["The gap with spin–orbit coupling is HSE06's, less the 0.04 eV that the coupling takes from the gap in r²SCAN on this structure."]}, "run_times": {"this_property": ["HSE06 single point with band energies (10 atoms, 243 k-points, bands at 3 k-points): 13 s on 16 vCPUs (AMD EPYC).", "r²SCAN+SOC single point with band energies (10 atoms, 180 k-points, with a search for the band edges over many further k-points): 5 s on 16 vCPUs (AMD EPYC).", "Together these used 4.8 vCPU-minutes.", "Of these, the runs added for a study of the band edges with spin–orbit coupling (methods run: r²SCAN+SOC) used 80 vCPU-seconds.", "A calculation may also rest on runs that weren't added for it."]}}